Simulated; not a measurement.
{"material": "TiAl(101) on Ti-ended Ti₂SnC(0001) (211 MAX structure)", "family": "metal films on conducting carbides and nitrides", "design": {"metal": "TiAl(101)", "substrate": "Ti2SnC(0001):Ti"}, "interface": "TiAl(101) on Ti-ended Ti₂SnC(0001) (211 MAX structure)", "metal_structure": "L1₀", "model": "A clean film on a clean face, at 0 K. It is strained to a common cell with at least six of its atoms to a layer, and never to a smaller one or a multiple of that, even where the two lattices match, so it usually meets the face at many different sites. The work of adhesion is the work to part them, or twice the metal's surface energy if that is less. The contact angle follows from it by the Young–Dupré equation.", "method": "r²SCAN+rVV10 with PAW at 450 eV, in the DFT code. The learned potential PET-MAD searched for the face's reconstruction and the film's placing, and DFT relaxed the lowest that it found, with the ceramic's lower half held and the film's outer layers rigid. There is no dipole correction. Each material's crystal and surface energy, and an insulator's band edges, were calculated once beforehand, and aren't among this design's timed runs.", "check_against_measurements": {"summary": "The work of adhesion was compared with published wetting, mostly read at second hand (Samsonov 1980, Xiao 1996, Nicholas 1998, Frage 2002, and others). Nearly all is of liquid drops, whose works were divided by 0.78, the median ratio of the liquids' measured tensions to the calculated surface energies. Only six pairs on these crystals were scored, too few for a verdict. Changes between Ag, Cu, Co and Ni on TiN were 0.89 J/m² off, against 1.68 for predicting none. The one change of substrate was 2.7 J/m² off, against a single doubtful angle for Co on ZrN, so the least change is supported only for a change of metal. On TiN and TiC, Ag, Cu, Co and Sn came out 0.5 to 1.2 J/m² too high. Pairs that reacted in the laboratory or were disputed were left out, though some are allowed here, such as Co on TiC. The angle was not scored, and the height is unchecked. Those six are all on the rock salt structure. Two that were found later, Cu on Mo₂C and Ag on Ti₂SnC, were missed by 0.1 and 0.2 J/m². The second was calculated to wet fully, so its value is just twice silver's surface energy. The other structures are unchecked, as are films of Sb, Bi and compounds.", "properties": {"work of adhesion": {"bar": "missed, with an error in a change of 1.30 J/m² where at most 0.45 was allowed, on 4 independent changes where 8 were needed", "least_change_taken_as_resolved": "1.5 J/m²"}}}, "warnings": ["This face's ending names its highest atoms, or an ionic crystal's highest cation, which needn't make up its whole outer plane.", "The film is perfectly ordered, and none of its elements is let gather at a face. Its contact angle is only formal."], "work_of_adhesion_J_per_m2": 4.0, "work_to_part_J_per_m2": 4.0, "work_to_part_before_sides_relax_J_per_m2": 4.11, "work_to_part_by_PET_MAD_J_per_m2": 3.63, "given_back_as_sides_relax_J_per_m2": {"film": 0.07, "ceramic": 0.04}, "contact_angle_degrees": 17, "metal_surface_energy_J_per_m2": 2.05, "ceramic_surface_energy_mean_of_both_faces_J_per_m2": 2.21, "first_layer_above_highest_ceramic_atom_angstrom": 2.43, "first_layer_to_nearest_ceramic_atom": {"Al–Ti": {"least_angstrom": 2.78, "mean_angstrom": 2.8, "film_atoms": 5, "film_atoms_near_the_least": 5, "near_means_within_angstrom": 0.35}, "Al–C": {"least_angstrom": 3.52, "mean_angstrom": 3.64, "film_atoms": 5, "film_atoms_near_the_least": 5, "near_means_within_angstrom": 0.35}, "Al–Sn": {"least_angstrom": 7.04, "mean_angstrom": 7.07, "film_atoms": 5, "film_atoms_near_the_least": 5, "near_means_within_angstrom": 0.35}, "Ti–Ti": {"least_angstrom": 2.64, "mean_angstrom": 2.76, "film_atoms": 5, "film_atoms_near_the_least": 5, "near_means_within_angstrom": 0.35}, "Ti–C": {"least_angstrom": 3.77, "mean_angstrom": 3.87, "film_atoms": 5, "film_atoms_near_the_least": 5, "near_means_within_angstrom": 0.35}, "Ti–Sn": {"least_angstrom": 7.15, "mean_angstrom": 7.18, "film_atoms": 5, "film_atoms_near_the_least": 5, "near_means_within_angstrom": 0.35}}, "in_the_top_angstrom_of_a_cell_of_the_bare_face": "1 Ti", "area_angstrom2": 69.0, "film_principal_strains": [0.0619, -0.061], "angle_as_laid_between_film_shortest_in_plane_bond_and_face_shortest_repeat_degrees": 23.4, "k_mesh": [5, 2, 1], "crystals": ["Ti₂SnC is indexed in P63/mmc, with a = 3.156 Å, c = 13.692 Å, as DFT relaxed it. It started from the Materials Project's entry mp-3871, which PET-MAD relaxed first.", "TiAl is indexed in P4/mmm, with a = 2.806 Å, c = 4.057 Å, as DFT relaxed it. It started from the Materials Project's entry mp-1953, which PET-MAD relaxed first."], "structure_relaxed_by_PET_MAD": {"cell_angstrom": [[4.734, 2.733, 0.0], [-6.312, 10.933, 0.0], [0.0, 0.0, 32.03]], "elements": ["Ti", "Ti", "Ti", "Ti", "Ti", "Ti", "Ti", "Ti", "C", "C", "C", "C", "C", "C", "C", "C", "Ti", "Ti", "Ti", "Ti", "Ti", "Ti", "Ti", "Ti", "Sn", "Sn", "Sn", "Sn", "Sn", "Sn", "Sn", "Sn", "Ti", "Ti", "Ti", "Ti", "Ti", "Ti", "Ti", "Ti", "C", "C", "C", "C", "C", "C", "C", "C", "Ti", "Ti", "Ti", "Ti", "Ti", "Ti", "Ti", "Ti", "Sn", "Sn", "Sn", "Sn", "Sn", "Sn", "Sn", "Sn", "Ti", "Ti", "Ti", "Ti", "Ti", "Al", "Al", "Al", "Al", "Al", "Ti", "Ti", "Ti", "Ti", "Ti", "Al", "Al", "Al", "Al", "Al", "Ti", "Ti", "Ti", "Ti", "Ti", "Al", "Al", "Al", "Al", "Al", "Ti", "Ti", "Ti", "Ti", "Ti", "Al", "Al", "Al", "Al", "Al"], "positions_angstrom": [[0.053, 9.124, 17.155], [-3.207, 9.102, 17.14], [1.567, 6.388, 17.128], [-1.535, 6.432, 17.105], [3.159, 3.67, 17.148], [-0.006, 3.613, 17.164], [-1.605, 11.818, 17.108], [-4.735, 11.857, 17.138], [-4.741, 8.195, 15.992], [-3.175, 10.928, 16.0], [-3.128, 5.482, 16.002], [-1.569, 8.223, 16.003], [-1.586, 2.743, 16.003], [0.011, 5.46, 16.005], [-6.315, 10.926, 16.011], [1.583, 2.737, 16.01], [-3.151, 7.299, 14.891], [-1.579, 10.018, 14.901], [-1.565, 4.565, 14.903], [0.019, 7.301, 14.901], [0.003, 1.82, 14.912], [1.572, 4.554, 14.903], [-4.747, 10.024, 14.896], [-3.162, 12.766, 14.899], [0.004, 9.108, 12.552], [-3.155, 9.108, 12.55], [1.583, 6.374, 12.554], [-1.571, 6.375, 12.552], [3.158, 3.642, 12.554], [0.003, 3.638, 12.554], [-1.58, 11.839, 12.55], [1.577, 0.908, 12.554], [-3.156, 7.289, 10.214], [-1.578, 10.022, 10.214], [-1.578, 4.556, 10.214], [0.0, 7.289, 10.214], [0.0, 1.822, 10.214], [1.578, 4.556, 10.214], [-4.734, 10.022, 10.214], [3.156, 1.822, 10.214], [-0.0, 10.933, 9.098], [-3.156, 10.933, 9.098], [1.578, 8.2, 9.098], [-1.578, 8.2, 9.098], [3.156, 5.467, 9.098], [-0.0, 5.467, 9.098], [4.734, 2.733, 9.098], [1.578, 2.733, 9.098], [0.0, 9.111, 7.999], [-3.156, 9.111, 7.999], [1.578, 6.378, 7.999], [-1.578, 6.378, 7.999], [3.156, 3.644, 7.999], [0.0, 3.644, 7.999], [-1.578, 11.844, 7.999], [1.578, 0.911, 7.999], [-3.151, 7.286, 5.5], [-1.573, 10.019, 5.5], [-1.573, 4.552, 5.5], [0.005, 7.286, 5.5], [0.005, 1.819, 5.5], [1.583, 4.552, 5.5], [-4.729, 10.019, 5.5], [-3.151, 12.752, 5.5], [2.842, 8.66, 19.717], [5.19, 7.243, 19.706], [0.76, 10.438, 19.665], [-1.403, 12.205, 19.717], [1.001, 16.393, 19.692], [2.828, 5.779, 19.515], [-1.398, 15.122, 19.488], [0.415, 7.409, 19.47], [3.096, 11.833, 19.507], [0.958, 13.49, 19.529], [1.131, 5.923, 21.887], [-2.979, 15.195, 21.899], [3.629, 10.26, 21.893], [1.444, 11.921, 21.896], [-0.751, 13.578, 21.9], [3.504, 7.262, 21.945], [-0.614, 16.564, 21.922], [1.259, 8.906, 21.929], [-0.929, 10.552, 21.902], [1.619, 14.932, 21.932], [1.846, 7.37, 24.222], [-2.257, 16.663, 24.222], [-0.364, 9.01, 24.222], [2.161, 13.383, 24.222], [-0.048, 15.023, 24.222], [4.213, 8.737, 24.222], [0.11, 18.03, 24.222], [2.003, 10.376, 24.222], [-0.206, 12.016, 24.222], [-2.415, 13.656, 24.222], [2.663, 8.785, 26.53], [4.872, 7.145, 26.53], [0.454, 10.425, 26.53], [-1.756, 12.065, 26.53], [0.769, 16.438, 26.53], [2.505, 5.779, 26.53], [-1.598, 15.072, 26.53], [0.296, 7.419, 26.53], [2.821, 11.792, 26.53], [0.611, 13.432, 26.53]]}, "structure_relaxed_by_DFT": {"cell_angstrom": [[4.734, 2.733, 0.0], [-6.312, 10.933, 0.0], [0.0, 0.0, 32.03]], "elements": ["Ti", "Ti", "Ti", "Ti", "Ti", "Ti", "Ti", "Ti", "C", "C", "C", "C", "C", "C", "C", "C", "Ti", "Ti", "Ti", "Ti", "Ti", "Ti", "Ti", "Ti", "Sn", "Sn", "Sn", "Sn", "Sn", "Sn", "Sn", "Sn", "Ti", "Ti", "Ti", "Ti", "Ti", "Ti", "Ti", "Ti", "C", "C", "C", "C", "C", "C", "C", "C", "Ti", "Ti", "Ti", "Ti", "Ti", "Ti", "Ti", "Ti", "Sn", "Sn", "Sn", "Sn", "Sn", "Sn", "Sn", "Sn", "Ti", "Ti", "Ti", "Ti", "Ti", "Al", "Al", "Al", "Al", "Al", "Ti", "Ti", "Ti", "Ti", "Ti", "Al", "Al", "Al", "Al", "Al", "Ti", "Ti", "Ti", "Ti", "Ti", "Al", "Al", "Al", "Al", "Al", "Ti", "Ti", "Ti", "Ti", "Ti", "Al", "Al", "Al", "Al", "Al"], "positions_angstrom": [[0.057, 9.098, 17.098], [-3.185, 9.088, 17.081], [1.565, 6.378, 17.072], [-1.532, 6.396, 17.044], [3.186, 3.642, 17.079], [0.011, 3.585, 17.115], [-1.58, 11.813, 17.053], [-4.709, 11.841, 17.081], [-4.723, 8.178, 15.946], [-3.157, 10.916, 15.958], [-3.123, 5.461, 15.948], [-1.562, 8.206, 15.969], [-1.583, 2.73, 15.978], [0.02, 5.439, 15.956], [-6.291, 10.917, 15.952], [1.604, 2.72, 15.961], [-3.136, 7.28, 14.846], [-1.568, 10.005, 14.857], [-1.555, 4.541, 14.859], [0.02, 7.287, 14.854], [0.011, 1.812, 14.865], [1.587, 4.539, 14.861], [-4.726, 10.013, 14.845], [-3.14, 12.746, 14.849], [0.005, 9.107, 12.528], [-3.154, 9.107, 12.525], [1.583, 6.375, 12.53], [-1.568, 6.374, 12.528], [3.161, 3.641, 12.53], [0.005, 3.636, 12.531], [-1.576, 11.837, 12.527], [1.579, 0.91, 12.528], [-3.156, 7.289, 10.214], [-1.578, 10.022, 10.214], [-1.578, 4.556, 10.214], [0.0, 7.289, 10.214], [0.0, 1.822, 10.214], [1.578, 4.556, 10.214], [-4.734, 10.022, 10.214], [3.156, 1.822, 10.214], [-0.0, 10.933, 9.098], [-3.156, 10.933, 9.098], [1.578, 8.2, 9.098], [-1.578, 8.2, 9.098], [3.156, 5.467, 9.098], [-0.0, 5.467, 9.098], [4.734, 2.733, 9.098], [1.578, 2.733, 9.098], [0.0, 9.111, 7.999], [-3.156, 9.111, 7.999], [1.578, 6.378, 7.999], [-1.578, 6.378, 7.999], [3.156, 3.644, 7.999], [0.0, 3.644, 7.999], [-1.578, 11.844, 7.999], [1.578, 0.911, 7.999], [-3.151, 7.286, 5.5], [-1.573, 10.019, 5.5], [-1.573, 4.552, 5.5], [0.005, 7.286, 5.5], [0.005, 1.819, 5.5], [1.583, 4.552, 5.5], [-4.729, 10.019, 5.5], [-3.151, 12.752, 5.5], [2.86, 8.684, 19.665], [5.202, 7.26, 19.649], [0.769, 10.436, 19.611], [-1.422, 12.192, 19.664], [1.003, 16.37, 19.627], [2.838, 5.801, 19.472], [-1.406, 15.114, 19.404], [0.431, 7.431, 19.409], [3.1, 11.848, 19.46], [0.939, 13.471, 19.478], [1.147, 5.958, 21.84], [-2.977, 15.208, 21.847], [3.639, 10.281, 21.846], [1.449, 11.938, 21.86], [-0.752, 13.597, 21.849], [3.523, 7.279, 21.894], [-0.61, 16.572, 21.864], [1.271, 8.915, 21.876], [-0.918, 10.56, 21.857], [1.625, 14.935, 21.882], [1.817, 7.375, 24.165], [-2.286, 16.668, 24.165], [-0.392, 9.015, 24.165], [2.132, 13.388, 24.165], [-0.077, 15.028, 24.165], [4.184, 8.742, 24.165], [0.081, 18.035, 24.165], [1.975, 10.382, 24.165], [-0.235, 12.022, 24.165], [-2.444, 13.662, 24.165], [2.634, 8.79, 26.473], [4.843, 7.15, 26.473], [0.425, 10.43, 26.473], [-1.785, 12.07, 26.473], [0.74, 16.444, 26.473], [2.476, 5.784, 26.473], [-1.627, 15.077, 26.473], [0.267, 7.424, 26.473], [2.792, 11.797, 26.473], [0.582, 13.437, 26.473]]}, "run_times": ["search of a film's placings with PET-MAD (104 atoms): 59 s on 16 vCPUs (AMD EPYC).", "r²SCAN+rVV10 relaxation of a slab, 5 runs (40 to 104 atoms): 44 to 156 s each on 16 vCPUs (AMD EPYC)."]}